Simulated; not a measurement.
{"formula": "Fe2Mo3O8", "space_group": "Cmc2_1", "property": "the gap in a hybrid made for molecules, with unscreened exchange at long range", "method": {"name": "a long-range corrected hybrid, starting from the crystal as relaxed in r²SCAN+U (U = 2.5 eV on Fe and 2.7 eV on Mo)", "program": "dft", "settings": {"hybrid": "CAM-B3LYP"}, "run_in": "CAM-B3LYP", "as_run": ["The DFT code calculated the crystal as relaxed in r²SCAN+U, with no atom moved and in its magnetic order, in CAM-B3LYP, which has 19% exact exchange at short range and 65% at long range, with parameters fitted to molecules."], "in_general": "CAM-B3LYP (Yanai et al., 2004) and LC-ωPBE (Vydrov and Scuseria, 2006) lack a crystal's screening. Spin–orbit coupling and zero-point motion are left out. Allowing for those, in our tests CAM-B3LYP's gaps were 1 to 3 eV too wide in semiconductors and main-group oxides, and LC-ωPBE's 4 to 5, reaching 5 and 7 with partly filled d shells. CAM-B3LYP was within about 1 eV in alkali halides and alkaline-earth fluorides. The DFT code gives the levels and the moments. Our own scripts find the band edges, taking levels between the k-mesh's points from a like hybrid of shorter range."}, "notes": ["The DFT code calculated the crystal as relaxed in r²SCAN+U, with no atom moved and in its magnetic order, in CAM-B3LYP, which has 19% exact exchange at short range and 65% at long range, with parameters fitted to molecules."], "structure": {"cell": {"a": 5.778, "b": 10.014, "c": 10.13}, "sites": [["Fe", "4a", 0, 0.1684, 0], ["Fe", "4a", 0, 0.1685, 0.4403], ["Mo", "4a", 0, 0.3548, 0.7371], ["Mo", "8b", 0.2182, 0.4275, 0.2373], ["O", "4a", 0, 0.0152, 0.8528], ["O", "4a", 0, 0.1654, 0.6345], ["O", "4a", 0, 0.3333, 0.1218], ["O", "4a", 0, 0.4996, 0.3775], ["O", "8b", 0.2342, 0.2449, 0.8471], ["O", "8b", 0.2496, 0.0826, 0.1229]], "relaxed_in": "r²SCAN+U (U = 2.5 eV on Fe and 2.7 eV on Mo)", "starting_structure": "a measured one from the Crystallography Open Database"}, "values": {"band_gap_by_CAM-B3LYP_in_eV": 5.29}, "notes_on_the_results": {"notes": ["Band gap (CAM-B3LYP): 5.29 eV, indirect, from a point near k = (0.27, 0, 0) to the zone-boundary point k = (0.5, 0.5, 0.5). The least direct gap is 5.35 eV, at a point near k = (0.22, 0, 0). r²SCAN+U's own gap is 1.56 eV, from a point near k = (0.27, 0, 0) to Γ, and its least direct gap is 1.58 eV. Here k is in the reciprocal axes of the conventional cell.", "Moments in CAM-B3LYP: Fe2 3.31 (3.31 before), Fe1 3.45 (3.45 before) μB, with a net moment of 0.00 μB per formula unit."]}, "run_times": {"this_calculation": ["CAM-B3LYP single point (26 atoms, 24 k-points, spin-polarised): 13 min on 16 vCPUs (AMD EPYC).", "The DFT code, double-range-separated hybrid single point with band energies (26 atoms, 24 k-points, bands at 5 k-points, spin-polarised): 22 min on 16 vCPUs (Intel Xeon).", "Together these used 9.3 vCPU-hours."]}}